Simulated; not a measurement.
{"formula": "Ag3PuI2Cl6", "space_group": "C2/m", "property": "magnetic ground state among collinear orders", "method": {"name": "r²SCAN+rVV10", "program": "dft", "known_error": "On compounds of Ce, Yb and the actinides in our tests, it told rightly whether a magnet has a net moment or is an antiferromagnet in 29 of 41, and gave moments to 30 of 43 that have no magnetic order."}, "notes": ["The moments are spins alone, and a site's is that within a sphere whose radius is about 0.4 of its atom's shortest bond.", "A label such as Ag2 counts that element's sites, in the structure's order.", "The values with spin–orbit coupling rest on a further run, with no atom moved and the spins started along c. All the others leave it out. A small change in an actinide's spin doesn't show that the coupling matters little.", "A partly filled 5f shell has several states in r²SCAN, and a calculation can end in one that is up to 0.1 eV per atom above the lowest, with another gap and another ranking of the magnetic orders.", "The moments on plutonium are the spins alone, without the orbital moment, which opposes the spin and is usually as large or larger. The real moments on plutonium, and their order, may be quite different, or they may vanish.", "r²SCAN puts the filled 5f levels of plutonium too high and the empty ones too low, which can close a gap.", "Without a U, r²SCAN+rVV10 can turn an insulating oxide or halide with moments into a metal.", "r²SCAN+rVV10 can give a metal moments that are too large, or that the real one lacks, and can choose the wrong order."], "caution": "Some of these results are doubtful; see the notes after them.", "values": {"magnetic_order": "antiferromagnetic", "kind_of_order_is_decided_in_this_method": false, "net_moment_μB_per_formula_unit": 0.0, "site_moments_μB": {"Ag2": [0.06, -0.06], "Pu": [3.96, -3.96], "I": [0.05, -0.05], "Cl1": [0.05, -0.05], "Cl2": [0.04, -0.04]}, "with_spin_orbit": {"sizes_of_spin_moments_μB": {"Pu": 3.76}}, "without_it_on_the_same_k_points": {"sizes_of_spin_moments_μB": {"Pu": 3.96}}, "list_of_orders": [{"order": "the ground state's order (spins opposed in all of the Pu–Pu pairs at 6.12 Å, none at 7.77 Å and none at 7.97 Å)", "energy_meV_per_magnetic_atom": -2.0}, {"order": "parallel spins", "energy_meV_per_magnetic_atom": 0}, {"order": "spins opposed in none of the Pu–Pu pairs at 6.12 Å, all at 7.77 Å and half at 7.97 Å", "energy_meV_per_magnetic_atom": 0.6}, {"order": "spins opposed in all of the Pu–Pu pairs at 6.12 Å, all at 7.77 Å and half at 7.97 Å", "energy_meV_per_magnetic_atom": 0.7}]}, "structure": {"cell": {"a": 13.915, "b": 7.766, "c": 6.12, "beta": 91.76}, "sites": [["Ag", "2a", 0, 0, 0], ["Ag", "4f", 0.25, 0.25, 0.5], ["Pu", "2d", 0, 0.5, 0.5], ["I", "4i", 0.1806, 0, 0.2104], ["Cl", "4i", 0.3514, 0, 0.7489], ["Cl", "8j", 0.0785, 0.2514, 0.7357]], "relaxed_in": "r²SCAN+rVV10", "starting_structure": "a calculated one from the Alexandria database"}, "ground_state": {"method": "r²SCAN+rVV10", "program": "dft", "energy_above_hull_meV_per_atom": 54}, "notes_on_the_results": {"notes": ["By their coarse meshes of k-points, the list's energies can be several meV off.", "The magnetic order is undecided, since the lowest states are too close to rank with confidence. One of them has a net moment of 3.6 μB per formula unit, and the values are for another. Spins are opposed in all of the Pu–Pu pairs at 6.12 Å and in none at 7.77 Å. The spins form alternating (001) layers, 6.1 Å apart. With its spins parallel, the net moment is 3.60 μB per formula unit, which counts the spin outside the spheres too.", "This is the lowest state found from 17 collinear starts. The list's distances and energies, per Pu, are from rougher runs with fewer k-points, on the structure relaxed from parallel spins. With the full k-points, and relaxed only where that promised a gain, this state lies 2.2 meV per Pu below parallel spins. Relaxing this order promised next to no gain, so its structure is the one to which the parallel start relaxed. The list leaves out further states, from +1.4 up."]}}